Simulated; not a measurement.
{"material": "amorphous Al₈₈Hf₁₂ oxide", "nominal_atomic_percent": {"Al": 34.38, "Hf": 4.69, "O": 60.94}, "how_its_cells_were_made": "The learned potential PET-MAD-S 1.6 cooled 6 melts of about 99 atoms (starting temperature 3000 to 3400 K) at 67 to 75 K/ps, with its pressure corrected to DFT's, to 45% of their starting temperature, and then to 300 K in a few ps. VASP, in r²SCAN+rVV10 without spin, then relaxed each glass's atoms and volume at 0 K. Springs kept the hot anions from pairing. So fast a quench leaves more disorder than a real glass has, and the composition may really crystallise or unmix.", "cell": "Number 4 of 6. One cell's values scatter about the glass's.", "atoms_in_the_cell": {"Al": 34, "Hf": 5, "O": 61}, "structure": {"method": "A learned potential's quench, last relaxed in r²SCAN+rVV10 by our DFT code.", "cubic_cell_side_angstrom": 10.33, "positions_angstrom": {"Al": [[1.3, 1.51, 6.47], [2.52, 6.6, 5.66], [2.04, 8.85, 3.41], [4.42, 8.3, 7.6], [7.83, 2.06, 9.62], [9.67, 0.83, 1.65], [9.36, 8.58, 6.1], [3.52, 9.74, 5.22], [9.37, 2.41, 4.27], [4.05, 1.54, 3.86], [6.59, 6.41, 2.18], [0.4, 5.34, 3.35], [5.1, 5.01, 4.37], [3.66, 6.29, 1.99], [4.25, 4.97, 7.6], [6.57, 3.31, 6.38], [2.05, 4.05, 5.13], [1.19, 4.37, 8.0], [0.72, 6.27, 0.63], [8.37, 3.93, 1.36], [1.61, 2.61, 2.69], [6.71, 2.55, 3.48], [7.01, 6.56, 7.7], [4.51, 8.78, 1.63], [5.29, 1.67, 8.19], [0.34, 1.61, 9.29], [9.15, 5.09, 9.25], [7.19, 9.93, 3.0], [6.06, 4.61, 9.99], [8.63, 1.33, 6.75], [3.02, 0.31, 8.07], [1.6, 9.49, 0.65], [9.6, 8.28, 2.57], [7.91, 7.22, 4.31]], "Hf": [[2.68, 3.87, 0.2], [9.1, 5.01, 6.02], [6.29, 9.79, 6.13], [1.48, 7.45, 8.27], [4.58, 1.34, 0.75]], "O": [[5.55, 5.68, 8.66], [2.25, 8.29, 5.04], [5.02, 0.63, 4.99], [6.38, 6.17, 3.97], [9.52, 5.05, 0.67], [2.96, 8.93, 8.5], [4.6, 8.55, 5.83], [3.7, 1.55, 9.17], [0.82, 9.32, 2.27], [2.76, 2.14, 1.42], [3.86, 5.09, 5.72], [1.15, 5.84, 6.7], [5.23, 2.08, 2.6], [6.22, 1.4, 9.75], [3.23, 7.9, 2.54], [6.81, 1.58, 7.04], [8.66, 9.79, 2.0], [9.06, 1.54, 8.5], [7.65, 1.12, 3.87], [0.5, 0.53, 0.33], [5.12, 3.32, 7.47], [1.92, 5.65, 4.26], [3.38, 9.85, 0.74], [6.9, 8.84, 4.38], [8.3, 9.91, 6.54], [2.9, 4.55, 8.61], [1.07, 7.99, 10.25], [0.13, 1.7, 2.96], [8.31, 3.01, 5.73], [8.23, 6.46, 8.88], [4.27, 5.0, 2.88], [5.19, 7.15, 1.34], [2.71, 2.69, 4.12], [3.37, 6.83, 7.35], [2.72, 0.54, 6.26], [6.84, 4.94, 1.25], [0.23, 3.83, 4.59], [0.35, 6.82, 2.28], [5.74, 9.97, 1.89], [7.62, 3.81, 9.52], [4.71, 3.57, 0.19], [10.1, 1.33, 5.68], [1.75, 3.21, 6.66], [1.18, 4.18, 2.1], [8.7, 2.13, 0.83], [8.29, 7.09, 6.19], [9.17, 5.81, 4.17], [2.55, 5.84, 0.72], [0.63, 5.79, 9.21], [9.52, 8.42, 4.35], [8.21, 3.43, 3.04], [5.83, 3.43, 4.74], [9.72, 4.21, 7.77], [6.18, 8.12, 7.62], [7.98, 7.42, 2.44], [1.29, 0.84, 8.11], [7.1, 5.01, 6.64], [0.32, 8.5, 7.22], [4.85, 10.33, 7.65], [1.02, 3.18, 9.54], [3.04, 0.02, 3.59]]}}, "density": {"method": "The volume that VASP's r²SCAN+rVV10 gave after the learned potential's quench.", "known_error": "It was 4% from the measured density (root mean square) in 45 oxide glasses and dense films.", "g_per_cm3": 4.2}, "thermal_conductivity": {"method": "Calculated by the harmonic theory of Allen and Feldman, in r²SCAN+rVV10 without spin, by our plane-wave PAW DFT code. That relaxed the cell's atoms again at its volume, to 0.003 eV/Å, and found its force constants by perturbation theory, at 500 eV and Γ. They were interpolated to 4×4×4 wavevectors, with the long-ranged forces of the Born charges. A mode's diffusivity sums its couplings to the others by the heat flux, and we gave that sum's delta function a Gaussian's standard deviation of 1.5 meV, which is four spacings of the lower half of the modes. The modes have Bose–Einstein statistics, and the structure is frozen at every temperature. Anharmonicity, the long free paths of sound waves, any electrons' heat and a film's interfaces are left out.", "known_error": "It usually reads low, and it failed its check on films. For about 55 bulk oxide glasses at room temperature, it gave a median 0.8 of the measured value, and 0.65 to 1.1 for eight in ten. About a quarter of those were measured as diffusivities, which we multiplied by our own heat capacities. For 19 oxide and nitride films the median was 0.8 too, but that range was 0.5 to 1.6, and it predicted the changes between one laboratory's films no better than assuming none. In–Zn and In–Ga–Zn oxides read 0.45 to 0.75, and no oxide of Hf or Zr could be checked. Other temperatures are nearly unchecked, and the cold values can be much lower still, as Si₃N₄'s was at 100 K.", "at_300_k_w_per_m_k": 1.18, "along_x_y_and_z_at_300_k_w_per_m_k": [1.29, 1.16, 1.08], "by_temperature_w_per_m_k": {"100 K": 0.423, "150 K": 0.686, "200 K": 0.897, "250 K": 1.06, "300 K": 1.18, "400 K": 1.33, "500 K": 1.42, "600 K": 1.47}}, "dielectric_response": {"method": "Perturbation theory in r²SCAN+rVV10 by our DFT code, on a shifted 2×2×2 mesh, with the ions' part from the harmonic modes at Γ. One soft mode can dominate that part in a cell.", "known_error": "These weren't themselves checked against measurements. In 356 oxide cells both constants were a median 2% above those of a method in VASP, whose static constant erred by about 25% against measured oxides. That one was 1.6 to 1.8 times too high for five of nine films with much La or Zr, and only 0.4 to 0.6 of the four highest measured constants, those of Nb₂O₅, SrTa₂O₆, LaLuO₃ and a bismuth borate.", "electronic_dielectric_constant": 3.02, "static_dielectric_constant": 9.82, "mean_born_charges_e": {"Al": 2.8, "Hf": 4.46, "O": -1.93}}, "run_times": ["r²SCAN+rVV10 relaxation, perturbation theory with a field and Allen–Feldman sums in our DFT code (100 atoms): 391 s on 16 vCPUs (AMD EPYC)."]}